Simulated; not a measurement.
{"property": "adsorption energy", "adsorbate": "Mo(NMe2)4", "adsorbate_name": "tetrakis(dimethylamido)molybdenum", "adsorbate_formula": "C8H24MoN4", "surface": "bare monoclinic WO₃(001)", "series": ["Adsorption of compounds of Mo on bare monoclinic WO₃(001), changing the ligands", "Adsorption of Mo(NMe2)4 on bare oxides, changing the oxide"], "definition": "The energy of the slab with one adsorbate, less those of the relaxed clean slab and the free adsorbate, so that a negative one means binding. It has no zero-point, thermal or spin–orbit term.", "method": "Plane-wave PAW DFT, with a dipole correction and Gaussian smearing of 0.01 eV, extrapolated to none. r²SCAN+rVV10 relaxed the slabs at a cutoff of 570 eV with a shifted 2×2 mesh. rev-vdW-DF2, RPBE-D3 and HSE06-D3 are self-consistent single points on those structures, at 510 eV. D3 is the dftd3 library's, with zero damping for RPBE and Becke–Johnson damping for HSE06. The free adsorbate is in a box, at Γ, relaxed from a conformer that the learned potential OrbMol chose. The DFT code's cutoffs are the middle of a smooth edge, and its single points have its search for lower electronic states. Its runs with the adsorbate are spin-polarised, with a free moment. This state may have a partly filled band, so it and the clean slab also had single points with a shifted 4×4 mesh. Those lower its energy in r²SCAN+rVV10 by 0.14 eV (5% of the first value), and give the values here. The structures were relaxed on the first mesh, from which the levels, moments and other properties come too. The lowest few structures were ranked again on the denser mesh, which gives the other relaxed structures' energies.", "slab": "The slab was cut from the bulk crystal, with 4 layers of octahedra, of which the lowest 2 are held. Half of the outer W keep their upright O. Its back is bare and relaxed. Its cell has 96 O and 32 W, and one adsorbate on one side, which is 0.92 per nm².", "search": "The learned potential PET-MAD with D3 and another learned potential proposed poses from 240 starts and 48 further moves. DFT took a few steps in 10 trials, and went on to relax 4. The search was for the whole molecule, and didn't look for its reactions, whose products may lie much lower. Starts were put in contact, so a barrier may lie between the gas and a structure here.", "known_errors": "Against 25 measured energies of small molecules on bare MgO, TiO₂ and ZnO, r²SCAN+rVV10 passed our check. It missed them by 0.12 eV on average (20% of their mean), always binding too strongly, and changes between like cases by 0.08 eV (23%). The other methods' errors in the energies were 9% in rev-vdW-DF2, 17% in RPBE-D3, 24% in HSE06-D3 and 19% in ωB97M-V. None of those adsorbates had Mo, so this case counts as unchecked. In 76 adsorptions of molecules on silicon and, less often, its oxide and nitride, mostly weak ones, the mean differences from our values corrected to CCSD(T) were 8% (0.05 eV) for r²SCAN+rVV10, 10% for rev-vdW-DF2, 12% for ωB97M-V, 15% for RPBE-D3 and 17% for HSE06-D3. In 70 random cases, two searches that were at least as thorough as this one differed by over 0.05 eV in five (by up to 1.2 eV, or about 50%), and in a sixth only one of them found a minimum with the molecule whole. So a lower structure is missed in a few per cent or more. In 25 cases, 1.3 to 2 times the area moved the energy by 0.02 eV on average (1%), and 0.19 at most. In 27 cases on nine crystalline faces, a slab half as thick again moved it by 0.01 eV on average (1%) and 0.08 at most, but on rutile TiO₂(110) the thickness moved it by up to 0.3 eV (12%).", "notes": ["The crystal's relaxed lattice is up to 2.5% from the measured one (Acta Cryst. B 25, 1420), and the slab's W planes lie 3 to 4% further apart than in that relaxed crystal."], "doubts": ["Some of these results are doubtful; see the notes after them."], "why_null": {"HSE06-D3": "It was run only on the first mesh, which is too coarse for this state."}, "energy_from_the_free_adsorbate_on_the_first_mesh_which_is_too_coarse_eV": {"r²SCAN+rVV10": -3.08, "rev-vdW-DF2": -2.73, "RPBE-D3": -2.71, "HSE06-D3": -2.78}, "in_r²SCAN+rVV10": {"geometry": {"about": "A bond here is a distance within 0.4 Å of the sum of two covalent radii, or 0.3 Å with H.", "binding": "Its Mo is bonded to 1 O of the surface.", "bonds_to_the_surface": {"adsorbate Mo (which had bonds to 4 N) to surface O (which had bonds to 1 W)": {"ang": [2.19], "bond_index_ICOBI": [0.29]}}, "height_of_its_lowest_C_over_the_outermost_O_ang": 0.78, "its_most_changed_bonds_free_and_adsorbed_ang": {"Mo–N": [[1.94, 1.956], [1.94, 1.93], [1.94, 1.949], [1.94, 1.937]]}, "largest_move_in_the_slab_but_for_H_ang": {"W": 0.1}, "shortest_distance_to_its_periodic_images_ang": 3.25}, "parts_of_the_energy_on_the_first_mesh_eV": {"straining_the_slab": 0.23, "straining_the_adsorbate": 1.02, "between_its_periodic_images_without_the_slab": -0.04, "joining_the_two_in_those_shapes": -4.29}, "rVV10's_term_within_the_whole_eV": -0.78, "bader_charges_e": {"net_on_the_adsorbate's_atoms": 0.93, "at_its_closest_bonds_before_and_after": {"adsorbate Mo (which had bonds to 4 N)": [1.87, 2.21], "surface O (which had bonds to 1 W)": [-0.79, -1.02]}}, "dipole_of_the_free_adsorbate_debye": 0.0, "shift_of_the_vacuum_level_on_adsorption_eV": -2.55, "moments_muB": {"free_adsorbate": 0.0, "clean_slab": 0.0, "slab_with_the_adsorbate": 0.0, "of_which_on_the_adsorbate_by_hirshfeld": -0.94, "largest_on_an_atom_of_the_slab": {"W": 0.12}}, "other_relaxed_structures": [{"binding": "Its Mo is bonded to 1 O of the surface.", "closest_bonds": ["adsorbate Mo (which had bonds to 4 N) to surface O (which had bonds to 1 W), 2.19 Å"], "energy_from_the_same_zero_eV": -3.13}, {"binding": "No atom of it is within bonding distance of the surface, and it has no ordinary hydrogen bond.", "moment_muB": 2.0, "energy_from_the_same_zero_eV": -2.77}], "structure": {"about": "In Å, from the slab's nearest atom, with z along the outward normal.", "cell_ang": [[10.416, 0.0, 0.0], [-0.042, 10.416, 0.0], [0.0, 0.0, 40.0]], "adsorbate": ["Mo -0.07 -0.10 2.19", "C -2.06 -1.95 0.83", "N -1.09 -1.72 1.88", "C -0.83 -2.95 2.63", "H -3.03 -2.22 1.26", "H -1.72 -2.79 0.20", "H -2.20 -1.05 0.23", "H -0.17 -2.76 3.47", "H -0.36 -3.70 1.98", "H -1.77 -3.36 3.00", "C 2.68 -1.23 2.60", "N 1.88 -0.15 2.05", "C 2.62 0.67 1.11", "H 2.09 -1.83 3.30", "H 3.56 -0.83 3.13", "H 3.04 -1.88 1.80", "H 2.91 0.10 0.22", "H 2.03 1.52 0.79", "H 3.54 1.04 1.58", "C -1.32 -0.43 4.85", "N -0.07 -0.22 4.14", "C 0.99 0.13 5.06", "H -1.67 0.51 5.32", "H -2.10 -0.77 4.17", "H -1.20 -1.17 5.65", "H 0.72 1.01 5.65", "H 1.91 0.35 4.52", "H 1.19 -0.69 5.77", "C -0.28 2.77 2.74", "N -0.87 1.64 2.03", "C -1.87 2.04 1.07", "H 0.53 2.44 3.39", "H -1.04 3.26 3.37", "H 0.11 3.51 2.04", "H -2.31 1.17 0.58", "H -1.42 2.69 0.31", "H -2.67 2.60 1.55"], "nearest_atoms_of_the_slab": ["O 0.00 0.00 0.00", "O -1.07 -4.01 -1.77", "O 0.29 4.91 0.07", "O 4.11 1.22 -1.70", "O 1.53 1.46 -1.76", "O 1.77 -1.21 -1.74", "O -3.63 1.44 -1.69", "W -2.25 -2.68 -2.40", "O -3.41 -1.21 -2.14", "O -4.80 -0.31 0.06", "O -0.88 3.77 -2.15", "O -0.83 -1.45 -2.20", "W -2.35 2.63 -2.39", "O -3.64 -3.73 -1.71", "O -1.12 1.20 -2.19", "O 4.32 -1.42 -2.12", "O -3.43 4.01 -1.72", "W 5.58 -0.04 -1.62", "W 0.30 0.02 -1.72", "W 2.97 2.55 -2.38", "W 0.34 5.17 -1.61", "W 2.89 -2.60 -2.38", "O 1.79 3.99 -2.07", "O -5.14 -5.21 0.06"]}}, "orbital_levels_from_the_vacuum_eV": {"about": "A thin slab's edges differ from a thick crystal's, and may be those of either face. An empty level within 1.2 eV of the vacuum is left out.", "r²SCAN+rVV10": {"clean_slab_over_the_whole_zone": {"highest_filled": -8.24, "lowest_empty": -6.9}, "free_adsorbate": {"highest_filled": -2.67}, "clean_slab_on_the_mesh": {"highest_filled": -8.37, "lowest_empty": -6.31}, "with_the_adsorbate_on_the_mesh": {"highest_filled": -3.84, "lowest_empty": -3.76, "shares_of_those_on_the_adsorbate": [0.0, 0.0]}}, "HSE06": {"clean_slab_over_the_whole_zone": {"highest_filled": -8.99, "lowest_empty": -6.78}, "free_adsorbate": {"highest_filled": -3.61}, "clean_slab_on_the_mesh": {"highest_filled": -9.12, "lowest_empty": -6.17}, "with_the_adsorbate_on_the_mesh": {"highest_filled": -4.04, "lowest_empty": -3.69, "shares_of_those_on_the_adsorbate": [0.0, 0.0]}}}, "notes_on_the_results": {"doubts": ["In HSE06, the DFT code gave the warning gap_may_close for the slab with the adsorbate.", "With the adsorbate the slab has little or no gap in r²SCAN+rVV10, so the energy may depend more than usual on the cell, the mesh and the functional."]}, "runs_below": "They are those on the slab with its adsorbate, and any that ran out of memory. The references' had like inputs, and are left out with their warnings. The first steps were stopped after six on purpose, which the DFT code can call a failure.", "run_times": ["run in the DFT code that needed more memory: 71 s on 8 vCPUs (AMD EPYC).", "relaxations with a learned potential, and not DFT (165 atoms): 51 s on one shared H100.", "search for poses with the learned potential PET-MAD-S 1.6.0 and D3 (165 atoms): 2,873 s on 16 vCPUs (AMD EPYC).", "r²SCAN+rVV10 first steps from several poses in the DFT code, 3 runs (165 atoms): 805 to 1,471 s each on 8 vCPUs (AMD EPYC).", "r²SCAN+rVV10 relaxation, 4 runs (165 atoms): 950 to 4,015 s each on 8 vCPUs (AMD EPYC, Intel Xeon).", "r²SCAN+rVV10 single point, 6 runs (165 atoms): 453 to 4,913 s each on 16 vCPUs (AMD EPYC, Intel Xeon).", "r²SCAN+rVV10 relaxation, 3 runs (165 atoms): 591 to 2,325 s each on 16 vCPUs (AMD EPYC, Intel Xeon).", "rev-vdW-DF2 and RPBE single points (165 atoms): 705 s on 16 vCPUs (AMD EPYC).", "HSE06 single point (165 atoms): 1,552 s on 32 vCPUs (AMD EPYC).", "run in the DFT code that needed more memory: 2,785 s on 16 vCPUs (Intel Xeon).", "r²SCAN+rVV10 single point, 3 runs (165 atoms): 941 to 2,344 s each on 60 vCPUs (AMD EPYC, Intel Xeon).", "rev-vdW-DF2 single point (165 atoms): 736 s on 60 vCPUs (AMD EPYC).", "RPBE single point (165 atoms): 1,051 s on 60 vCPUs (AMD EPYC)."]}